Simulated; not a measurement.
{"series": "Core levels after adsorption of NH3 on the bare (100) faces of group IV", "what_changes": "the crystal", "about": "These values are gathered from the members' own records, and the series may have further members that aren't given here. A pair of members is compared in the methods that have both. The methods disagree on it if two put it in opposite orders, each by more than any stated margin, and it's otherwise too close to tell if one is within that margin. Signs are counted likewise. A percentage is null where the mean size is within the margin. Agreement between methods doesn't show that they're right.", "quantities": [{"quantity": "N 1s binding energy from the clean face's vacuum level, in eV", "methods_and_checks": ["Plane-wave PAW DFT in VASP 6.6.1, as the difference of total energies with and without a core hole, corrected on a surface for the hole's periodic images. Each functional takes the same structure, which r²SCAN+rVV10 in our DFT code relaxed, mostly from a learned potential's proposal. Each element's binding energies are tied to one measured line, so the functionals' agreement on their size shows little, and it's their changes between members that test them. The runs have a frozen core, and on our test molecules r²SCAN's 2p shifts of Al, Si, P and S were on average 6 to 7% larger than all-electron PySCF's, by up to 0.6 eV, and some metals' were off by as large a share or more. A small shift whose initial- and final-state parts nearly cancel can be off by a larger one. A member with unlike atoms of an element gives the sort that its note names. Unless the quantity names an element, that atom can be of another element from one member to the next, as the one that binds comes first. Outside metals each face has its own zero, its vacuum level, so a change of binding energy between faces includes that of their potentials, and spectra wouldn't show it as it stands. Members can differ in their site and coverage, and their own records have the known errors."], "members": [{"member": "bare Si(100), with buckled dimers (p(2×2))", "note": "1s of N in NH3, bonded to 3 H, and to Si of the surface", "r²SCAN": 406.9, "HSE06": 406.89, "PBEsol": 406.69}, {"member": "bare Si₀.₅Ge₀.₅(100), with buckled dimers (p(2×2))", "note": "1s of N in NH3, bonded to 3 H, and to Si of the surface", "r²SCAN": 406.75, "HSE06": 406.72, "PBEsol": 406.52}, {"member": "bare Ge(100), with buckled dimers (p(2×2))", "note": "1s of N in NH3, bonded to 3 H, and to Ge of the surface", "r²SCAN": 406.17, "HSE06": 406.16, "PBEsol": 406.0}], "agreement": {"margin": 0.1, "all methods": {"on_each_member's_sign": {"agree": 3, "disagree": 0}, "on_each_pair's_order": {"agree": 3, "disagree": 0}}, "HSE06 against r²SCAN": {"on_each_member's_sign": {"agree": 3, "disagree": 0}, "on_each_pair's_order": {"agree": 3, "disagree": 0}, "mean_difference": -0.0167, "mean_absolute_difference_as_percent_of_the_mean_size": 0.0, "mean_absolute_difference_in_changes_between_members_as_percent_of_their_mean_size": 2.7}, "PBEsol against r²SCAN": {"on_each_member's_sign": {"agree": 3, "disagree": 0}, "on_each_pair's_order": {"agree": 3, "disagree": 0}, "mean_difference": -0.203, "mean_absolute_difference_as_percent_of_the_mean_size": 0.1, "mean_absolute_difference_in_changes_between_members_as_percent_of_their_mean_size": 8.2}}}, {"quantity": "shift from free NH3's N bonded to 3 H, in eV", "methods_and_checks": ["Plane-wave PAW DFT in VASP 6.6.1, as the difference of total energies with and without a core hole, corrected on a surface for the hole's periodic images. Each functional takes the same structure, which r²SCAN+rVV10 in our DFT code relaxed, mostly from a learned potential's proposal. Each element's binding energies are tied to one measured line, so the functionals' agreement on their size shows little, and it's their changes between members that test them. The runs have a frozen core, and on our test molecules r²SCAN's 2p shifts of Al, Si, P and S were on average 6 to 7% larger than all-electron PySCF's, by up to 0.6 eV, and some metals' were off by as large a share or more. A small shift whose initial- and final-state parts nearly cancel can be off by a larger one. A member with unlike atoms of an element gives the sort that its note names. Unless the quantity names an element, that atom can be of another element from one member to the next, as the one that binds comes first. Outside metals each face has its own zero, its vacuum level, so a change of binding energy between faces includes that of their potentials, and spectra wouldn't show it as it stands. Members can differ in their site and coverage, and their own records have the known errors."], "members": [{"member": "bare Si(100), with buckled dimers (p(2×2))", "note": "1s of N in NH3, bonded to 3 H, and to Si of the surface; counted from free NH3's N bonded to 3 H", "r²SCAN": 1.38, "HSE06": 1.37, "PBEsol": 1.17}, {"member": "bare Si₀.₅Ge₀.₅(100), with buckled dimers (p(2×2))", "note": "1s of N in NH3, bonded to 3 H, and to Si of the surface; counted from free NH3's N bonded to 3 H", "r²SCAN": 1.23, "HSE06": 1.2, "PBEsol": 1.0}, {"member": "bare Ge(100), with buckled dimers (p(2×2))", "note": "1s of N in NH3, bonded to 3 H, and to Ge of the surface; counted from free NH3's N bonded to 3 H", "r²SCAN": 0.65, "HSE06": 0.64, "PBEsol": 0.48}], "agreement": {"margin": 0.1, "all methods": {"on_each_member's_sign": {"agree": 3, "disagree": 0}, "on_each_pair's_order": {"agree": 3, "disagree": 0}}, "HSE06 against r²SCAN": {"on_each_member's_sign": {"agree": 3, "disagree": 0}, "on_each_pair's_order": {"agree": 3, "disagree": 0}, "mean_difference": -0.0167, "mean_absolute_difference_as_percent_of_the_mean_size": 1.5, "mean_absolute_difference_in_changes_between_members_as_percent_of_their_mean_size": 2.7}, "PBEsol against r²SCAN": {"on_each_member's_sign": {"agree": 3, "disagree": 0}, "on_each_pair's_order": {"agree": 3, "disagree": 0}, "mean_difference": -0.203, "mean_absolute_difference_as_percent_of_the_mean_size": 18.7, "mean_absolute_difference_in_changes_between_members_as_percent_of_their_mean_size": 8.2}}}, {"quantity": "shift from the substrate's own line, of a surface atom that the species has changed, in eV", "methods_and_checks": ["Plane-wave PAW DFT in VASP 6.6.1, as the difference of total energies with and without a core hole, corrected on a surface for the hole's periodic images. Each functional takes the same structure, which r²SCAN+rVV10 in our DFT code relaxed, mostly from a learned potential's proposal. Each element's binding energies are tied to one measured line, so the functionals' agreement on their size shows little, and it's their changes between members that test them. The runs have a frozen core, and on our test molecules r²SCAN's 2p shifts of Al, Si, P and S were on average 6 to 7% larger than all-electron PySCF's, by up to 0.6 eV, and some metals' were off by as large a share or more. A small shift whose initial- and final-state parts nearly cancel can be off by a larger one. A member with unlike atoms of an element gives the sort that its note names. Unless the quantity names an element, that atom can be of another element from one member to the next, as the one that binds comes first. Outside metals each face has its own zero, its vacuum level, so a change of binding energy between faces includes that of their potentials, and spectra wouldn't show it as it stands. Members can differ in their site and coverage, and their own records have the known errors."], "members": [{"member": "bare Si(100), with buckled dimers (p(2×2))", "note": "2p3/2 of surface Si bonded to 3 Si, and to N of the species", "r²SCAN": 0.83, "HSE06": 0.84, "PBEsol": 0.77}, {"member": "bare Si₀.₅Ge₀.₅(100), with buckled dimers (p(2×2))", "note": "2p3/2 of surface Si bonded to 2 Si and Ge, and to N of the species", "r²SCAN": 0.69, "HSE06": 0.72, "PBEsol": 0.64}, {"member": "bare Ge(100), with buckled dimers (p(2×2))", "note": "3d5/2 of surface Ge bonded to 3 Ge, and to N of the species", "r²SCAN": 0.45, "HSE06": 0.49, "PBEsol": 0.42}], "agreement": {"margin": 0.1, "all methods": {"on_each_member's_sign": {"agree": 3, "disagree": 0}, "on_each_pair's_order": {"agree": 3, "disagree": 0}}, "HSE06 against r²SCAN": {"on_each_member's_sign": {"agree": 3, "disagree": 0}, "on_each_pair's_order": {"agree": 3, "disagree": 0}, "mean_difference": 0.0267, "mean_absolute_difference_as_percent_of_the_mean_size": 4.1, "mean_absolute_difference_in_changes_between_members_as_percent_of_their_mean_size": 7.9}, "PBEsol against r²SCAN": {"on_each_member's_sign": {"agree": 3, "disagree": 0}, "on_each_pair's_order": {"agree": 3, "disagree": 0}, "mean_difference": -0.0467, "mean_absolute_difference_as_percent_of_the_mean_size": 7.1, "mean_absolute_difference_in_changes_between_members_as_percent_of_their_mean_size": 7.9}}}]}